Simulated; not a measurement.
{"formula": "Na2Te", "space_group": "Fm-3m", "property": "band gap under pressure", "method": {"name": "r²SCAN+rVV10, from cells of slightly less and more volume with the shape and atoms relaxed, at 0 K", "program": "dft", "known_error": "In our tests of r²SCAN on nine mostly stiff crystals without moments, the gap's dE/d ln V was on average 1.0 eV from the measured one and its dE/dP 7 meV per GPa, though a soft crystal's error per GPa can be many times that."}, "notes": ["The slopes leave out spin–orbit coupling, which can change them.", "The remaining notes are on the crystal's structure and ground state.", "The gap in r²SCAN+rVV10 is typically 20 to 30% too narrow, by our tests.", "With spin–orbit coupling a gap in r²SCAN+rVV10 is usually too narrow, so it needn't be nearer the real one than the gap without."], "caution": "The crystal's structure or ground state is in some doubt; see the notes after the results.", "structure": {"cell": {"a": 7.24}, "sites": [["Na", "8c", 0.25, 0.25, 0.25], ["Te", "4a", 0, 0, 0]], "relaxed_in": "r²SCAN+rVV10", "starting_structure": "a measured one from the Crystallography Open Database"}, "values": {"gap_slope_with_pressure_meV_per_GPa": 136, "gap_slope_with_log_volume_eV": -2.93, "least_direct_gap_slope_with_log_volume_eV": -2.93, "hydrostatic_bulk_modulus_GPa": 21.6}, "ground_state": {"method": "r²SCAN+rVV10", "program": "dft", "energy_above_hull_meV_per_atom": 0, "band_gap_eV": 2.64, "band_gap_with_spin_orbit_eV": 2.4, "magnetic_order": "none"}, "notes_on_the_results": {"notes": ["With 2% less and more volume (steps of 0.02 in ln V), and the shape and atoms relaxed, the pressure changes by +0.45 and −0.41 GPa, which is a bulk modulus of 21.6 GPa.", "The r²SCAN+rVV10 gap changes by +59 meV when squeezed and by −58 meV when stretched, so dE/d ln V is −2.93 eV and dE/dP is 136.1 meV per GPa.", "The gap stays direct, so the least direct gap has nearly the same slope.", "The remaining notes are on the crystal's structure and ground state.", "Learned potentials relaxed some other structures of this formula and put them higher, and DFT didn't calculate them, so one may still be lower."]}, "run_times": {"this_property": ["r²SCAN+rVV10 relaxation in a fixed cell, 3 runs (3 atoms, 432 k-points, 1 step): 5 to 6 s each on 4 vCPUs (AMD EPYC), summing to 16 s.", "r²SCAN+rVV10 single point with band energies, 3 runs (3 atoms, 5×5×5 k-mesh, bands at 20 k-points): 5 s each on 4 vCPUs (AMD EPYC), summing to 15 s.", "Together these used 2.1 vCPU-minutes."]}}